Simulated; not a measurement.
{"series": "WO2F* → WOF* + O*, on the clean faces of conductors", "what_changes": "the face", "about": "These values are gathered from the members' own records, and the series may have further members that aren't given here. A pair of members is compared in the methods that have both. The methods disagree on it if two put it in opposite orders, each by more than any stated margin, and it's otherwise too close to tell if one is within that margin. Signs are counted likewise. A percentage is null where the mean size is within the margin. Agreement between methods doesn't show that they're right.", "quantities": [{"quantity": "the reaction's energy, in eV", "methods_and_checks": ["Plane-wave PAW DFT. rev-vdW-DF2 made the structures and vibrations, from starts that learned potentials proposed, and r²SCAN+rVV10, optB88-vdW and RPBE are single points on those structures. optB88-vdW is close kin to rev-vdW-DF2, so their agreement shows little, and RPBE has no dispersion, so it binds large fragments too weakly. A star marks what is adsorbed. Each fragment is alone in its cell on a clean face, where a film that grows is crowded and rough. Energies are electronic, with no zero-point energy unless they say so. Against 9 binding energies of H, O and small molecules on Ru, Rh and Ir, derived from measurements, the mean absolute error was 0.33 eV (29% of the mean size) in rev-vdW-DF2, 0.49 (43%) in r²SCAN+rVV10, 0.33 (29%) in optB88-vdW and 0.29 (25%) in RPBE. In rev-vdW-DF2, all of them were too strong. RPBE's error is mostly that of NH₃ and two alkanes, which it binds too weakly or not at all. In rev-vdW-DF2, 7 differences between them of over 0.2 eV (0.61 on average) were 25% off, and 100% had the right sign. So rev-vdW-DF2 missed our pass mark (0.2 eV and 25%, with differences under 50% off and 85% right in sign). Trends between faces are barely tested. No measured case had a halogen, a precursor or a large ligand, or was on Mo or a compound. In all 26 whole reactions that were checked against tabulated enthalpies (of metal halides, carbonyls and RuO₄), all four methods put the way from the gaseous precursor to the film too far uphill, by a mean 1.6 to 1.9 eV a molecule (47% to 57% of the mean size). Their spread doesn't show this error, and how it's shared among the steps is unknown."], "members": [{"member": "W(110)", "rev-vdW-DF2": -0.7, "r²SCAN+rVV10": -0.75, "optB88-vdW": -0.7, "RPBE": -0.77}, {"member": "tetragonal WSi₂(112)", "note": "O* moves distant atoms of the slab by up to 0.49 Å, so its energy may include a change of the face itself.", "rev-vdW-DF2": 0.07, "r²SCAN+rVV10": -0.01, "optB88-vdW": 0.05, "RPBE": 0.13}], "agreement": {"margin": 0.05, "all methods but RPBE": {"on_each_member's_sign": {"agree": 1, "disagree": 0, "too_close_to_tell": 1}, "on_each_pair's_order": {"agree": 1, "disagree": 0}}, "all methods": {"on_each_member's_sign": {"agree": 1, "disagree": 0, "too_close_to_tell": 1}, "on_each_pair's_order": {"agree": 1, "disagree": 0}}, "r²SCAN+rVV10 against rev-vdW-DF2": {"on_each_member's_sign": {"agree": 1, "disagree": 0, "too_close_to_tell": 1}, "on_each_pair's_order": {"agree": 1, "disagree": 0}, "mean_difference": -0.065, "mean_absolute_difference_as_percent_of_the_mean_size": 16.9, "mean_absolute_difference_in_changes_between_members_as_percent_of_their_mean_size": 3.9}, "optB88-vdW against rev-vdW-DF2": {"on_each_member's_sign": {"agree": 1, "disagree": 0, "too_close_to_tell": 1}, "on_each_pair's_order": {"agree": 1, "disagree": 0}, "mean_difference": -0.01, "mean_absolute_difference_as_percent_of_the_mean_size": 2.6, "mean_absolute_difference_in_changes_between_members_as_percent_of_their_mean_size": 2.6}, "RPBE against rev-vdW-DF2": {"on_each_member's_sign": {"agree": 2, "disagree": 0}, "on_each_pair's_order": {"agree": 1, "disagree": 0}, "mean_difference": -0.005, "mean_absolute_difference_as_percent_of_the_mean_size": 16.9, "mean_absolute_difference_in_changes_between_members_as_percent_of_their_mean_size": 16.9}}}, {"quantity": "the barrier, as the rise from the reactants to the highest of them, the top and the products, in eV", "methods_and_checks": ["Plane-wave PAW DFT. rev-vdW-DF2 made the structures and vibrations, from starts that learned potentials proposed, and r²SCAN+rVV10, optB88-vdW and RPBE are single points on those structures. optB88-vdW is close kin to rev-vdW-DF2, so their agreement shows little, and RPBE has no dispersion, so it binds large fragments too weakly. A star marks what is adsorbed. Each fragment is alone in its cell on a clean face, where a film that grows is crowded and rough. Energies are electronic, with no zero-point energy unless they say so. Against 15 barriers of small molecules on Ru, Rh, Ir and NiAl, derived from measurements (three are those of functionals that match molecular beams, one of them RPBE), the mean absolute error was 0.41 eV (46% of the mean size) in rev-vdW-DF2, 0.50 (55%) in r²SCAN+rVV10, 0.35 (39%) in optB88-vdW and 0.16 (18%) in RPBE. On average rev-vdW-DF2 put the 7 from the gas 0.56 eV (77%) too low, the 5 splittings on the surface 0.29 eV (31%) too low and the 3 recombinations 0.28 eV (22%) too high. In rev-vdW-DF2, 29 differences between them of over 0.2 eV (0.87 on average) were 58% off, and 86% had the right sign. So rev-vdW-DF2 missed our pass mark (0.2 eV and 25%, with differences under 50% off and 85% right in sign). RPBE met it. Trends between faces are barely tested. No measured case had a halogen, a precursor or a large ligand, or was on Mo or a silicide. In all 26 whole reactions that were checked against tabulated enthalpies (of metal halides, carbonyls and RuO₄), all four methods put the way from the gaseous precursor to the film too far uphill, by a mean 1.6 to 1.9 eV a molecule (47% to 57% of the mean size). Their spread doesn't show this error, and how it's shared among the steps is unknown."], "members": [{"member": "W(110)", "rev-vdW-DF2": 0.09, "r²SCAN+rVV10": 0.05, "optB88-vdW": 0.08, "RPBE": 0.03}, {"member": "tetragonal WSi₂(112)", "note": "O* moves distant atoms of the slab by up to 0.49 Å, so its energy may include a change of the face itself. On a rigid slab the saddle has no imaginary mode, so its lowest one is left out of the rates. The top moves distant atoms of the slab by up to 0.45 Å, so its energy may include a change of the face itself. ", "rev-vdW-DF2": 1.11, "r²SCAN+rVV10": 1.24, "optB88-vdW": 1.09, "RPBE": 1.24}], "agreement": {"margin": 0.05, "all methods but RPBE": {"on_each_member's_sign": {"agree": 1, "disagree": 0, "too_close_to_tell": 1}, "on_each_pair's_order": {"agree": 1, "disagree": 0}}, "all methods": {"on_each_member's_sign": {"agree": 1, "disagree": 0, "too_close_to_tell": 1}, "on_each_pair's_order": {"agree": 1, "disagree": 0}}, "r²SCAN+rVV10 against rev-vdW-DF2": {"on_each_member's_sign": {"agree": 1, "disagree": 0, "too_close_to_tell": 1}, "on_each_pair's_order": {"agree": 1, "disagree": 0}, "mean_difference": 0.045, "mean_absolute_difference_as_percent_of_the_mean_size": 14.2, "mean_absolute_difference_in_changes_between_members_as_percent_of_their_mean_size": 16.7}, "optB88-vdW against rev-vdW-DF2": {"on_each_member's_sign": {"agree": 2, "disagree": 0}, "on_each_pair's_order": {"agree": 1, "disagree": 0}, "mean_difference": -0.015, "mean_absolute_difference_as_percent_of_the_mean_size": 2.5, "mean_absolute_difference_in_changes_between_members_as_percent_of_their_mean_size": 1.0}, "RPBE against rev-vdW-DF2": {"on_each_member's_sign": {"agree": 1, "disagree": 0, "too_close_to_tell": 1}, "on_each_pair's_order": {"agree": 1, "disagree": 0}, "mean_difference": 0.035, "mean_absolute_difference_as_percent_of_the_mean_size": 15.8, "mean_absolute_difference_in_changes_between_members_as_percent_of_their_mean_size": 18.6}}}]}